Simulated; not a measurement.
{"formula": "Bi2Te2O7", "space_group": "C2/m", "property": "lattice thermal conductivity", "of": {"temperature_K": 300}, "method": {"name": "harmonic phonons by finite displacements in r²SCAN", "program": "Our DFT code for the forces and phonopy 4.13 for the interpolation, with our own scripts for the force constants and sums", "known_error": "In our tests of r²SCAN, 11 of 136 crystals with a measured structure had an imaginary mode, and in 7 crystals whose lowest mode was at 20i to 73i cm⁻¹, VASP's lay within 9 cm⁻¹ of it."}, "notes": ["Wavevectors q are in the reciprocal axes of the conventional cell.", "The vibrations are calculated without spin–orbit coupling, which can shift them with such heavy atoms.", "The remaining notes are on the crystal's structure and ground state.", "With spin–orbit coupling a gap in r²SCAN is usually too narrow, so it needn't be nearer the real one than the gap without."], "values": {"conductivity_W_per_m_K": null}, "structure": {"cell": {"a": 8.161, "b": 7.837, "c": 5.853, "beta": 98.38}, "sites": [["Bi", "4g", 0, 0.277, 0], ["Te", "4i", 0.2463, 0, 0.5756], ["O", "2c", 0, 0, 0.5], ["O", "4i", 0.4999, 0, 0.2273], ["O", "8j", 0.2331, 0.1877, 0.7768]], "relaxed_in": "r²SCAN", "starting_structure": "a calculated one from the Alexandria database"}, "ground_state": {"method": "r²SCAN", "program": "our DFT code", "energy_above_hull_meV_per_atom": 52, "magnetic_order": "none"}, "notes_on_the_results": {"notes": ["No conductivity was calculated, since the Boltzmann equation needs every phonon to be real.", "There are imaginary modes at 6 of the 6 wavevectors that were calculated. The lowest calculated mode is 64i cm⁻¹ at q = (1/2, 1/2, 1/2). It has 87% of its kinetic energy on O, and moves the atoms mostly along c. O moves furthest. So the crystal would distort at 0 K, unless zero-point motion prevents it. Heat can make such a structure stable, which harmonic phonons can't show.", "The remaining notes are on the crystal's structure and ground state.", "The crystal lies 52 meV per atom above another structure of this formula, one from the Materials Project in space group Pbcn.", "Without spin–orbit coupling, a wide gap in r²SCAN of an oxide of Bi is typically within about 10% of the measured edge of absorption."]}, "run_times": {"this_property": ["Our DFT code, r²SCAN single point, 23 runs (11 atoms, 96 k-points): 11 to 22 s each on 4 vCPUs (AMD EPYC), summing to 7.1 min.", "Our DFT code, r²SCAN single point, 67 runs (22 atoms, 48 k-points): 8 to 21 s each on 16 vCPUs, summing to 15 min.", "Our DFT code, r²SCAN DFPT permittivity and Born charges with their ground state (11 atoms, 45 k-points, further k-points of its own for the field's response): 9 s on 16 vCPUs (AMD EPYC).", "phonopy, phonon spectrum and thermal properties from given force constants (11 atoms): 6 s on 4 vCPUs (Intel Xeon).", "phonopy, phonon density of states from given force constants (11 atoms): 3 s on 4 vCPUs (Intel Xeon).", "Together these used 4.5 vCPU-hours."]}}